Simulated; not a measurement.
{"material": "AuAl with Pt on 6 of 12 Au sites", "family": "alloyed compounds of solder joints and wire bonds", "design": {"compound": "AuAl", "pad_additive": "Pt", "pad_percent": 50, "solder_additive": "none", "solder_percent": 10}, "formula": "AuPtAl2", "started_from": "a structure of the plain compound from a list of calculated crystals, which a learned potential may have relaxed", "space_group_of_that_start": "P2_1/m", "method": "r²SCAN, at 0 K, with the cell and atoms relaxed and without spin–orbit coupling", "check_against_measurements": {"summary": "For plain compounds the change of volume passed its check against diffraction, where differences between two missed by 1.6 percentage points (root mean square, 106 crystals), or 2.1 for those of Fe and Co (19). So did an additive's effect on it in alloys without Fe or Co, missing by 0.8 in 10 series. The heat was compared with calorimetry on 52 crystals, and on 11 additions, whose effects it missed by 3.7 kJ for each mole of atoms, against a bar of 2.5, and the energy above rivals is unchecked.", "properties": {"change of volume": {"bar": "missed, with an error in an additive's effect of 1.01 percentage points in alloys with Fe or Co, the only ones that missed, against a bar of 1 and 1.7 for predicting no change", "least_change_taken_as_resolved": "2.2 percentage points"}, "heat of reaction": {"bar": "missed, with an error in a change of 11 kJ for each mole of atoms, against a bar of 8 and 27 for predicting no change", "least_change_taken_as_resolved": "11.1 kJ/mol of atoms"}}}, "warnings": "The compound is in the lowest of the ordered structures that were tried, which isn't always the one that is known, and it may form only when hot or under pressure. Most measured compounds of Cu, Ni, Fe and Co give out more heat than is calculated, so a positive heat needn't mean that one doesn't form. The rivals are the elements and a list of binary compounds, calculated in the same way, with no solid solutions or ternary compounds. Phonons aren't tested.", "volume_change_on_forming_from_the_solid_elements_percent": 2.01, "heat_of_formation_kJ_per_mole_of_atoms": -70.43, "energy_above_its_rivals_kJ_per_mole_of_atoms": 6.38, "rivals_lowest_mixture_by_shares_of_the_atoms": {"Au2Al": 0.375, "Pt2Al3": 0.625}, "largest_move_of_an_atom_on_relaxing_angstrom": 0.14, "largest_strain_of_the_cells_shape_percent": 6.6, "passes_the_test_of_stability": false, "test_of_stability": "On relaxing, no atom moves by over 0.6 Å and the cell's shape strains by at most 12%. The crystal also lies at most 5 kJ for each mole of atoms above its rivals, or, if the compound without additives already lies above its own rivals, at most 5 kJ more than that.", "volume_cubic_angstrom_per_atom": 16.489, "density_g_per_cm3": 11.229, "structure_before_relaxing": {"cell_angstrom": [[6.204, 0.0, 0.0], [0.0, 3.4469, 0.0], [-0.107, 0.0, 6.206]], "symbols": ["Al", "Al", "Al", "Al", "Au", "Au", "Pt", "Pt"], "fractional_positions": [[0.82227, 0.75, 0.56402], [0.17773, 0.25, 0.43598], [0.32049, 0.75, 0.92738], [0.67951, 0.25, 0.07262], [0.48993, 0.75, 0.30973], [0.51007, 0.25, 0.69027], [0.99733, 0.75, 0.1886], [0.00267, 0.25, 0.8114]]}, "structure_after_relaxing": {"cell_angstrom": [[5.7993, -0.0, -0.0136], [-0.0, 3.6672, -0.0], [-0.1153, -0.0, 6.2027]], "symbols": ["Al", "Al", "Al", "Al", "Au", "Au", "Pt", "Pt"], "fractional_positions": [[0.83843, 0.75, 0.58094], [0.16157, 0.25, 0.41906], [0.30153, 0.75, 0.91495], [0.69846, 0.25, 0.08505], [0.4906, 0.75, 0.30818], [0.5094, 0.25, 0.69182], [0.99239, 0.75, 0.19184], [0.00761, 0.25, 0.80816]]}, "additives_sites": "One ordered arrangement, the lowest that the learned potential PET-MAD found on relaxing candidates. It also gave the starting volume.", "unused_percentage": "Where the design's additive is \"none\", nothing is added, and the percentage beside it has no effect.", "run_times": ["search of arrangements with the learned potential PET-MAD (24 atoms): 97 s on 16 vCPUs (AMD EPYC).", "r²SCAN relaxation of the cell, 2 runs (8 atoms): 63 to 501 s each on 16 vCPUs (AMD EPYC, Intel Xeon).", "r²SCAN bands in the DFT code (8 atoms): 30 s on 16 vCPUs (Intel Xeon)."]}